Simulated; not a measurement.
{"formula": "LiCu3TiS4", "space_group": "P-43m", "property": "relaxed structure and ground state", "method": {"name": "r²SCAN", "program": "VASP 6.6.1", "in_general": "The crystal is relaxed with density functional theory in VASP, a plane-wave PAW code, using r²SCAN, a meta-GGA functional, with spin. DFT starts from a learned potential's guess (PET-MAD or PET-OMat) where that lies near the starting structure, and from the starting structure too where the guess goes far. A few collinear magnetic orders are tried wherever a moment survives, and the relaxation keeps the starting symmetry unless such an order lowers it. All this is at 0 K, for perfectly ordered crystals, without zero-point energy, spin–orbit coupling, a Hubbard U or long-range dispersion forces. VASP gives the energies, forces and stresses, and our own optimiser moves the atoms and the cell, with the stress corrected for the finite cutoff."}, "structure": {"cell": {"a": 5.473}, "sites": [["Li", "1a", 0, 0, 0], ["Cu", "3c", 0, 0.5, 0.5], ["Ti", "1b", 0.5, 0.5, 0.5], ["S", "4e", 0.2604, 0.2604, 0.2604]], "relaxed_in": "r²SCAN", "starting_structure": "a calculated one, made by putting other elements into a structure from the Materials Project or the Crystallography Open Database and relaxing it with the learned potential PET-OMat", "before_relaxation": {"space_group": "P-43m", "cell": {"a": 5.496}, "sites": [["Li", "1a", 0, 0, 0], ["Cu", "3c", 0, 0.5, 0.5], ["Ti", "1b", 0.5, 0.5, 0.5], ["S", "4e", 0.2599, 0.2599, 0.2599]]}}, "values": {"volume_Å3_per_atom": 18.21, "density_g_per_cm3": 3.79, "formation_energy_eV_per_atom": -0.976, "cohesive_energy_eV_per_atom": 4.27, "band_gap_eV": 1.73, "least_direct_gap_eV": 2.13, "magnetic_order": "none"}, "notes_on_the_results": {"notes": ["Relaxed LiCu₃TiS₄: space group P-43m, 9 atoms in the primitive cell, 18.21 Å³ per atom, 3.79 g/cm³", "Neighbours: Li has 4 S at 2.47 Å [LiS₄ tetrahedron]. Cu has 4 S at 2.34 Å and 2 Ti at 2.74 Å [CuS₄ tetrahedron, angles 105 to 112°]. Ti has 4 S at 2.27 Å and 6 Cu at 2.74 Å [TiS₄ tetrahedron]. S has 1 Ti at 2.27 Å, 3 Cu at 2.34 Å and 1 Li at 2.47 Å. The shortest Li–Cu distance is 3.87 Å and Cu–Cu 3.87 Å.", "Formation energy: −0.976 eV per atom, from bcc Li (space group Im-3m), fcc Cu (space group Fm-3m), ω-Ti (space group P6/mmm, lower in r²SCAN than its usual form) and orthorhombic S₈ (space group Fddd).", "Magnetism: no moments survive from a start with parallel spins.", "Band gap (r²SCAN): 1.73 eV, indirect, from R to X. The least direct gap is 2.13 eV, at a point near k = (0.5, 0.5, 0.29). Here k is in the reciprocal axes of the conventional cell."]}, "run_times": {"this_calculation": ["The learned potential PET-MAD, first guess at the structure, which DFT may not use (9 atoms): 12 s on 4 vCPUs (AMD EPYC).", "VASP, r²SCAN single point, 2 runs (9 atoms): 77 s (32 k-points, spin-polarised, light settings) and 2.0 min (128 k-points) on 4 vCPUs (AMD EPYC).", "The learned potential PET-OMat, finite-difference Hessian to precondition DFT's relaxation (9 atoms): 12 s on 4 vCPUs (AMD EPYC).", "VASP, r²SCAN relaxation (9 atoms, 32 k-points, 3 steps): 3.5 min on 4 vCPUs (AMD EPYC).", "VASP, r²SCAN single point with band energies (9 atoms, 54 k-points, bands at 106 k-points): 6.3 min on 4 vCPUs (AMD EPYC).", "Together these used 54 vCPU-minutes."]}}